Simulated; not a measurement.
{"property": "segregation of a dopant, solute or vacancy to a planar fault", "host": "Re", "host_structure": "hcp", "fault": "I2 stacking fault on (0 0 0 1)", "guest": "Si on a site of Re", "series": ["Guests on sites of Re at the I2 stacking fault on (0 0 0 1) in hcp Re"], "definition": "A segregation energy is that of the cell with the guest at a site, less that with it at the reference, 12.3 Å from the fault's middle. A negative one means that the fault binds the guest.", "method": "r²SCAN, with plane waves and PAW, in a fixed periodic cell of 144 sites, in which the faults lie 27 Å apart and the guest 9.6 Å from its images. The learned potential PET-MAD, which knows no charge, relaxed 15 starts, with the guest or its neighbours pushed off each site. r²SCAN relaxed every atom, from each ideal site, keeping each start's symmetry. The plane waves faded out smoothly about a cutoff of 420 eV, with Gaussian smearing of 0.2 eV, and energies are taken to zero width. It was relaxed on 4×4×1 k-points, and its energy is on 7×7×2. The DFT code's search for lower electronic states ran on each final structure, on the coarser mesh, and included magnetic ones. PBEsol and RPBE repeated the main sites as single points on r²SCAN's structures, at 330 and 330 eV. The structures were scaled by 0.997 for PBEsol and 1.009 for RPBE, which brings the pure host to that functional's own volume. There is no spin–orbit coupling, and no vibration or temperature. Neighbours are listed out to 3.34 Å, or to 1.22 times the nearest one's distance if that is more.", "known_errors": "No segregation energy has been checked directly. The changes that they imply in an intrinsic fault's energy missed their check against four measured alloys of Cu and Ag, with 5 to 10% of solute: all fell, as measured, but the median error was 75% (8 mJ/m²), and the three of Cu fell too far. Wider or longer cells, or denser k-meshes, moved the energies of ten substitutional solutes in nonmagnetic elemental metals by 0.005 eV (5%) on average, and at most by 0.02. Larger cells weren't tried in compounds. A search with three times the starts and no symmetry changed one of 13 cases drawn at random, none of them an interstitial, by over 0.01 eV. That was Ni in TiN, by 0.06, which can leave its site in several directions. A metal's expansion is an estimate, corrected by the finer mesh's stress and a guessed stiffness, and can differ by 0.05 Å from its relaxed structure's.", "doubts": ["Some of these results are doubtful; see the notes after them."], "segregation_energy_on_the_site_nearest_the_fault's_middle_eV": {"r2SCAN": 0.327, "PBEsol": 0.263, "RPBE": 0.261}, "agreement": "The methods agree on the sign. They span 0.066, or 23% of their mean size.", "lowest_site_near_the_fault": {"height_ang": -3.36, "segregation_energy_eV": {"r2SCAN": 0.022, "PBEsol": 0.0, "RPBE": 0.004}}, "sites": [{"height_ang": -1.11, "segregation_energy_eV": {"r2SCAN": 0.327, "PBEsol": 0.263, "RPBE": 0.261}, "r2SCAN": {"without_the_guest": {"stacking": "cubic", "neighbours_ang": "3 Re at 2.731, 9 Re at 2.759", "bader_charge_e": -0.03}, "neighbours_ang": "3 Re at 2.749, 1 Re at 2.777, 6 Re at 2.784, 2 Re at 2.792", "move_off_the_site_ang": 0.03, "bader_charge_e": 0.01, "segregation_on_the_coarser_mesh_eV": 0.324}}, {"height_ang": -3.36, "segregation_energy_eV": {"r2SCAN": 0.022, "PBEsol": 0.0, "RPBE": 0.004}, "r2SCAN": {"without_the_guest": {"stacking": "hexagonal", "neighbours_ang": "3 Re at 2.728, 9 Re at 2.759", "bader_charge_e": 0.03}, "neighbours_ang": "3 Re at 2.746, 4 Re at 2.761, 5 Re at 2.766", "move_off_the_site_ang": 0.05, "bader_charge_e": -0.01, "segregation_on_the_coarser_mesh_eV": 0.045}}, {"height_ang": -5.58, "segregation_energy_eV": {"r2SCAN": 0.144}, "r2SCAN": {"without_the_guest": {"stacking": "hexagonal", "neighbours_ang": "3 Re at 2.728, 3 Re at 2.749, 6 Re at 2.759", "bader_charge_e": 0.0}, "neighbours_ang": "3 Re at 2.735, 3 Re at 2.744, 6 Re at 2.765", "move_off_the_site_ang": 0.02, "bader_charge_e": -0.05, "segregation_on_the_coarser_mesh_eV": 0.152}}, {"height_ang": -10.04, "segregation_energy_eV": {"r2SCAN": 0.045}, "r2SCAN": {"without_the_guest": {"stacking": "hexagonal", "neighbours_ang": "3 Re at 2.735, 3 Re at 2.747, 6 Re at 2.759", "bader_charge_e": 0.0}, "neighbours_ang": "3 Re at 2.736, 3 Re at 2.746, 4 Re at 2.761, 2 Re at 2.766", "move_off_the_site_ang": 0.02, "bader_charge_e": -0.05, "segregation_on_the_coarser_mesh_eV": 0.057}}, {"height_ang": -12.28, "role": "the reference", "stands_at_eV": 0.0, "r2SCAN": {"without_the_guest": {"stacking": "hexagonal", "neighbours_ang": "3 Re at 2.735, 3 Re at 2.747, 6 Re at 2.759", "bader_charge_e": 0.0}, "neighbours_ang": "3 Re at 2.736, 3 Re at 2.749, 4 Re at 2.760, 2 Re at 2.766", "move_off_the_site_ang": 0.02, "bader_charge_e": -0.05}}], "change_in_the_fault's_energy_for_each_percent_of_those_sites_mJ_per_m2": {"about": "It's an estimate for dilute guests spread at random, with no segregation. One part sums the energies on the 6 atomic planes of Re nearest the fault, and is uncertain by about 6.6, from the reference alone. The other is from the clean fault's energies in the DFT code under biaxial strains of ±2%, as each per cent changes the lattice by −0.038%, taken as alike along all axes.", "r2SCAN": 24.1, "its_parts": {"from_the_sites": 24.0, "from_the_lattice": 0.1}}, "relaxation_volume_at_the_reference_from_the_cell's_pressure_r2SCAN_ang3": -1.7, "clean_fault_r2SCAN": {"energy_mJ_per_m2": 201, "expansion_along_the_normal_ang": 0.01, "volume_for_each_site_ang3": 14.71}, "perfect_crystal_r2SCAN": {"space_group": "P6_3/mmc (194)", "unstrained_cell_to_which_the_indices_refer": {"a_ang": 2.759, "b_ang": 2.759, "c_ang": 4.461, "alpha": 90.0, "beta": 90.0, "gamma": 120.0}, "bulk_modulus_at_fixed_shape_and_sites_GPa": 387}, "structures_r2SCAN": {"about": "The atoms are those nearest the guest, in Å from it, with z along the fault's normal.", "cell_ang": [[8.276, -4.778, 0.0], [0.0, 9.557, 0.0], [-1.379, -0.796, 26.776]], "at_a_height_of_-1.11_ang": ["Si 0.000 0.000 0.000", "Re -0.005 -1.619 2.220", "Re -1.405 0.806 2.220", "Re 1.399 0.808 2.227", "Re -1.362 -0.786 -2.289", "Re 0.000 1.573 -2.294", "Re 1.362 -0.786 -2.294", "Re 1.390 2.410 -0.052", "Re 2.782 -0.002 -0.052", "Re 1.388 -2.415 -0.051", "Re -1.397 2.410 -0.051", "Re -1.398 -2.416 -0.050", "Re -2.791 -0.003 -0.050", "Re 2.746 -1.587 2.181", "Re -0.002 3.171 2.181", "Re -2.753 -1.590 2.182", "Re 0.000 -3.194 -2.276", "Re -2.767 1.597 -2.276", "Re 2.767 1.598 -2.280", "Re -0.004 -0.002 -4.561", "Re -1.384 -0.799 4.421", "Re -0.008 1.587 4.432", "Re 1.370 -0.800 4.432", "Re 1.380 -3.995 2.191", "Re -2.770 3.192 2.191", "Re -1.388 -3.997 2.191", "Re -4.156 0.796 2.191", "Re 4.130 2.384 -0.008", "Re -0.004 4.780 -0.010", "Re 4.137 -2.393 -0.010"], "at_the_reference": ["Si 0.000 0.000 0.000", "Re -0.002 -1.580 2.234", "Re -1.369 0.789 2.234", "Re 1.371 0.792 2.233", "Re 1.364 0.787 -2.252", "Re -0.003 -1.574 -2.253", "Re -1.364 0.785 -2.253", "Re -1.361 -2.400 -0.021", "Re -2.759 0.021 -0.021", "Re 1.368 -2.399 -0.021", "Re -1.393 2.385 -0.021", "Re 1.402 2.384 -0.020", "Re 2.766 0.022 -0.020", "Re 2.764 -1.598 2.210", "Re -0.002 3.193 2.210", "Re -2.768 -1.598 2.214", "Re 2.767 -1.600 -2.239", "Re -0.002 3.196 -2.239", "Re -2.774 -1.601 -2.244", "Re 0.000 0.000 4.505", "Re 0.001 0.001 -4.564", "Re -4.115 -2.376 -0.011", "Re 0.004 4.760 -0.011", "Re 4.124 -2.377 -0.011", "Re -1.381 -3.984 2.213", "Re 1.380 -3.983 2.216", "Re -4.141 0.796 2.213", "Re -2.759 3.187 2.216", "Re 2.757 3.186 -2.239", "Re 4.138 0.795 -2.239"]}, "notes_on_the_results": {"doubts": ["The two farthest sites differ by 0.045 eV, or 14% of the largest energy near the fault, so the reference is that uncertain."]}, "run_times": ["r²SCAN relaxation of the perfect crystal, in the DFT code (2 atoms): 23 s on 8 vCPUs (AMD EPYC).", "r²SCAN relaxation of a fault, with single points of it and of the perfect crystal, in the DFT code (12 atoms): 305 s on 16 vCPUs (AMD EPYC).", "a search of a guest's sites and forms on the learned potential PET-MAD (144 atoms): 86 s on 16 vCPUs (AMD EPYC).", "r²SCAN runs of the wide cell without a guest, in the DFT code, 2 runs (144 atoms): 504 to 672 s each on 16 vCPUs (AMD EPYC, Intel Xeon).", "r²SCAN relaxation and single point of a guest at one site, in the DFT code, 5 runs (144 atoms): 2,383 to 4,428 s each on 16 vCPUs (AMD EPYC, AMD EPYC 9755, Intel Xeon).", "PBEsol search for the perfect crystal's volume, in the DFT code (2 atoms): 11 s on 8 vCPUs (AMD EPYC).", "PBEsol single points on r²SCAN's structures, in the DFT code, 3 runs (144 atoms): 754 to 1,417 s each on 16 vCPUs (AMD EPYC, AMD EPYC 9755, Intel Xeon 6975P-C).", "RPBE search for the perfect crystal's volume, in the DFT code (2 atoms): 14 s on 8 vCPUs (AMD EPYC).", "RPBE single points on r²SCAN's structures, in the DFT code, 3 runs (144 atoms): 895 to 1,473 s each on 16 vCPUs (AMD EPYC, AMD EPYC 9755, Intel Xeon 6975P-C)."]}